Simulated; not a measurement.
{"title": "Ligand exchange on a hydrogen-ended face, on Si(100)-(2×1), with one H on each dimer atom: MoO₂Cl₂ binds at Si–H and loses Cl as HCl", "sort": "ligand exchange on a hydrogen-ended face", "process": "Steps of this sort occur in a precursor's half-cycle of atomic layer deposition. These molecules and this surface are one of many combinations that were calculated for comparison, and need not be a working process.", "equation": "Si–H* + MoO₂Cl₂ → Si–MoO₂Cl* + HCl", "notation": "A star marks what is bound to the surface.", "surface": "Si(100)-(2×1), with one H on each dimer atom", "molecules": ["MoO₂Cl₂, dichlorodioxomolybdenum", "HCl, hydrogen chloride"], "series": [{"series": "on several surfaces: MoO₂Cl₂ binds at X–H and loses Cl as HCl", "what_changes": "the surface", "here": "Si(100)-(2×1), with one H on each dimer atom"}, {"series": "on Si(100)-(2×1), with one H on each dimer atom: a precursor of Mo binds at Si–H and loses Cl as HCl", "what_changes": "the rest of the precursor", "here": "MoO₂Cl₂"}], "method": {"slab": "The slab was cut from the bulk crystal, with 7 atomic layers and an H-capped back. The lowest 2 layers and their H are held. The cell has r²SCAN+rVV10's own lattice constants. This is the flat monohydride, whereas a wafer that was last cleaned in HF is rougher and richer in H. For this record DFT relaxed all but the 32 held atoms of the slab's 80 (Si₅₆H₂₄), in a periodic cell of 10.87 by 10.87 Å at 90° (1.18 nm²) that is 27.5 Å high.", "dft": "Plane-wave PAW DFT in our DFT code, with a cutoff of 540 eV (around which the plane waves fade out), a 2×2 mesh of k-points shifted from Γ by 0.5 and 0.5 of a step, Gaussian smearing of 0.01 eV and a dipole correction. Each gas is one molecule in a box, at the same cutoff. Structures were converged on r²SCAN+rVV10's own forces, to 0.03 eV/Å unless a doubt says otherwise, by our optimiser, in which a learned potential only chooses the next point. Each energy is then a single point with a search for lower electronic states, magnetic ones included. The values in HSE06-D3(BJ), rev-vdW-DF2 and RPBE are such single points on r²SCAN+rVV10's structures, and not those methods' own minima or saddles. RPBE has no dispersion term, so can put a state that dispersion binds, as it does a large adsorbed molecule, far too high.", "search": "Paths were searched with the potential PET-MAD (PET-MAD-S 1.6, learned from r²SCAN without spin), with D3(BJ) added. From 2 choices of reacting atoms it relaxed 224 poses with the bonds half made, tried to climb from 32 of them to saddles, and drove the bonds from 20 other starts, and found 44 paths, repeats included. A second learned potential made 169 further searches for saddles and relaxed 200 poses of the adsorbed gas. 6 of the lowest paths were then tried in DFT. The record gives one that runs downhill from the gas if there is one, and otherwise the lowest, preferring those without side reactions. Each saddle has a negative curvature in DFT, and was followed down on both sides. A lower path, or another reaction altogether, may exist. Any barrier between the gas and the path's start wasn't searched for in DFT.", "clusters": "A value “on a cluster” is the slab's in HSE06-D3(BJ), plus the named method's less HSE06-D3(BJ)'s on H10Cl2MoO2Si4, which is cut from each structure around the reacting atoms, with H on its 8 cut bonds. A gas is its own cluster. Those runs are our DFT code's, all-electron and scalar-relativistic, with the functionals in x2c-TZVPPall with added diffuse functions, and with no counterpoise correction. CCSD(T) is on restricted Hartree–Fock orbitals, with a frozen core and frozen natural orbitals, in x2c-TZVPPall, and MP2 adds the step to x2c-QZVPPall with diffuse functions, without extrapolating. Whatever the cluster leaves out, such as most of a molecule's binding by dispersion, stays the hybrid's. As a test of the cut, the change from r²SCAN+rVV10 to HSE06-D3(BJ) in the barrier differs by 0.04 eV between cluster and slab, or 3% of that value.", "zero_point_terms": "They are harmonic, from the vibrations of 11 atoms at and around the reacting bonds, with all the others held. Each is for r²SCAN+rVV10's own states, and needn't suit a method whose value is between others.", "warnings": "The optimiser's points go through the program's interface for dynamics, which can warn of a trajectory's energy whenever the search jumps to an unrelated structure. A real change of electronic state at a given structure shows against its single point, and is then listed as a doubt."}, "known_errors": ["This sort of step hasn't been checked against measurements. Where 17 of our saddles' energies from the gas were set against experiments, mostly for small molecules on silicon and metals, r²SCAN+rVV10 was off by 0.38 eV on average (70% of their mean size), and too low in 16. On the same structures the error was 0.30 eV (55%) in rev-vdW-DF2, 0.28 eV (51%) in RPBE.", "In 97 random steps of this kind, searched with one potential, a second search with twice the tries found a path more than 0.1 eV lower, or one with no barrier, in 16, where barriers averaged 0.9 eV. Three slower ones hadn't ended, and neither search can find a mechanism that wasn't among its routes.", "On our structures, mostly of non-metals, VASP's single points repeated 133 of r²SCAN+rVV10's barriers to 0.008 eV on average (1% of their mean size), and 159 reaction energies to 0.012 eV (1%). A finer k-mesh moved such values by under 0.01 eV on average (under 1%), and by 0.17 eV at most.", "Energies are electronic ones, extrapolated to no smearing, with no zero-point, thermal or entropy terms and no spin–orbit coupling. They hold for this slab and coverage, and the slab's size wasn't varied for this case."], "reacting_bonds": {"site_and_mechanism": "at a SiH bonded to three Si, with that group's own hydrogen", "bonds_to_form": ["H79–Cl84", "Mo81–Si55"], "bonds_to_break": ["Si55–H79"], "bonds_free_to_break_or_stay": ["Mo81–Cl84"]}, "outcome": "One saddle was found on the path.", "values": [{"quantity": "barrier", "definition": "The energy of the saddle less that of the adsorbed complex. The path itself starts 0.04 eV above the latter, and no barrier between those two was calculated.", "eV": {"r²SCAN+rVV10": 1.32, "CCSD(T) on a cluster": 1.41, "HSE06-D3(BJ)": 1.25, "rev-vdW-DF2": 1.26, "RPBE": 1.46, "ωB97M-V on a cluster": 1.49}, "agreement": "The slab's 3 methods with dispersion span 0.07 eV, or 5% of r²SCAN+rVV10's value.", "zero_point_term_to_add_eV": {"r²SCAN+rVV10": -0.1}}, {"quantity": "saddle's energy from the gas", "definition": "The energy of the saddle less that of the reactants apart. It's negative where the saddle lies below the gas's level.", "eV": {"r²SCAN+rVV10": 0.88, "CCSD(T) on a cluster": null, "HSE06-D3(BJ)": 0.61, "rev-vdW-DF2": 0.88, "RPBE": 1.88, "ωB97M-V on a cluster": 0.89}, "agreement": "The slab's 3 methods with dispersion agree on the sign, and span 0.27 eV, or 31% of r²SCAN+rVV10's value. RPBE, without dispersion, has the same sign as r²SCAN+rVV10.", "zero_point_term_to_add_eV": {"r²SCAN+rVV10": -0.08}}, {"quantity": "reverse barrier", "definition": "The energy of the saddle less that of the path's end.", "eV": {"r²SCAN+rVV10": 0.46, "CCSD(T) on a cluster": 0.67, "HSE06-D3(BJ)": 0.54, "rev-vdW-DF2": 0.44, "RPBE": 0.58, "ωB97M-V on a cluster": 0.73}, "agreement": "The slab's 3 methods with dispersion span 0.10 eV, or 22% of r²SCAN+rVV10's value.", "zero_point_term_to_add_eV": {"r²SCAN+rVV10": -0.07}}, {"quantity": "largest rise", "definition": "Each method's own largest rise from one state to a later one, between the reactants and the products, among the states that it calculated. In r²SCAN+rVV10 it's from the adsorbed complex to the saddle.", "eV": {"r²SCAN+rVV10": 1.32, "CCSD(T) on a cluster": 1.41, "HSE06-D3(BJ)": 1.25, "rev-vdW-DF2": 1.26, "RPBE": 1.88, "ωB97M-V on a cluster": 1.49}, "agreement": "The slab's 3 methods with dispersion span 0.07 eV, or 5% of r²SCAN+rVV10's value.", "zero_point_term_to_add_eV": {"r²SCAN+rVV10": -0.1}}, {"quantity": "adsorption energy", "definition": "The energy of the adsorbed complex less that of the reactants apart. It's negative where the gas binds, before it reacts. Only places near the reacting sites were searched.", "eV": {"r²SCAN+rVV10": -0.44, "CCSD(T) on a cluster": null, "HSE06-D3(BJ)": -0.64, "rev-vdW-DF2": -0.38, "RPBE": 0.42, "ωB97M-V on a cluster": -0.6}, "agreement": "The slab's 3 methods with dispersion agree on the sign, and span 0.26 eV, or 59% of r²SCAN+rVV10's value. RPBE, without dispersion, has the opposite sign to r²SCAN+rVV10.", "zero_point_term_to_add_eV": {"r²SCAN+rVV10": 0.02}}, {"quantity": "reaction energy", "definition": "The energy of the products apart less that of the reactants apart. It's negative where the step releases energy. The surface after was relaxed from this path's end, and may not be in its lowest form.", "eV": {"r²SCAN+rVV10": 0.67, "CCSD(T) on a cluster": null, "HSE06-D3(BJ)": 0.31, "rev-vdW-DF2": 0.63, "RPBE": 1.07, "ωB97M-V on a cluster": 0.41}, "agreement": "The slab's 3 methods with dispersion agree on the sign, and span 0.36 eV, or 54% of r²SCAN+rVV10's value. RPBE, without dispersion, has the same sign as r²SCAN+rVV10.", "zero_point_term_to_add_eV": {"r²SCAN+rVV10": -0.05}}, {"quantity": "reaction energy before anything leaves", "definition": "The energy of the path's end less that of the reactants apart.", "eV": {"r²SCAN+rVV10": 0.43, "CCSD(T) on a cluster": null, "HSE06-D3(BJ)": 0.07, "rev-vdW-DF2": 0.44, "RPBE": 1.3, "ωB97M-V on a cluster": 0.15}, "agreement": "The slab's 3 methods with dispersion agree on the sign, and span 0.37 eV, or 86% of r²SCAN+rVV10's value. RPBE, without dispersion, has the same sign as r²SCAN+rVV10.", "zero_point_term_to_add_eV": {"r²SCAN+rVV10": -0.01}}, {"quantity": "desorption energy of what leaves", "definition": "The energy of the products apart less that of the path's end. It includes the surface's relaxation afterwards, and no barrier to it was searched for.", "eV": {"r²SCAN+rVV10": 0.25, "CCSD(T) on a cluster": 0.23, "HSE06-D3(BJ)": 0.24, "rev-vdW-DF2": 0.19, "RPBE": -0.23, "ωB97M-V on a cluster": 0.25}, "agreement": "The slab's 3 methods with dispersion agree on the sign, and span 0.06 eV, or 24% of r²SCAN+rVV10's value. RPBE, without dispersion, has the opposite sign to r²SCAN+rVV10.", "zero_point_term_to_add_eV": {"r²SCAN+rVV10": -0.04}}], "rate_constants": {"about": "log₁₀ of rates in s⁻¹ over one saddle at one site, by harmonic transition-state theory. Each takes its method's energies, and r²SCAN+rVV10's quantum vibrations of the atoms that the zero-point terms cover, with those under 50 cm⁻¹ raised to that. The spread is that of the methods with dispersion. It isn't the whole error, since tunnelling, other paths, anharmonic motion and the other atoms' entropy are left out. None is given where a barrier is too low for the theory, or from a molecule that the method binds by under 3kT. They haven't been checked against measurements, and aren't rates of growth or etching.", "tables": [{"of": "From the gas over the saddle. It's for a free site and an ideal gas at 1 Torr, and holds while adsorbed molecules mostly desorb again. None is given where they would mostly fill the site.", "rates": [{"celsius": 100, "log10_per_second": {"r²SCAN+rVV10": -10.7, "HSE06-D3(BJ)": -7.0, "rev-vdW-DF2": -10.6, "RPBE": -24.2, "ωB97M-V on a cluster": -10.8}, "spread_in_decades": 3.8}, {"celsius": 200, "log10_per_second": {"r²SCAN+rVV10": -8.2, "HSE06-D3(BJ)": -5.3, "rev-vdW-DF2": -8.1, "RPBE": -18.9, "ωB97M-V on a cluster": -8.3}, "spread_in_decades": 3.0}, {"celsius": 300, "log10_per_second": {"r²SCAN+rVV10": -6.5, "HSE06-D3(BJ)": -4.1, "rev-vdW-DF2": -6.5, "RPBE": -15.3, "ωB97M-V on a cluster": -6.6}, "spread_in_decades": 2.5}, {"celsius": 400, "log10_per_second": {"r²SCAN+rVV10": -5.3, "HSE06-D3(BJ)": -3.3, "rev-vdW-DF2": -5.3, "RPBE": -12.8, "ωB97M-V on a cluster": -5.4}, "spread_in_decades": 2.1}]}, {"of": "From the adsorbed complex over the saddle. The molecule can desorb instead, so this doesn't rank gases by how readily they react.", "rates": [{"celsius": 100, "log10_per_second": {"r²SCAN+rVV10": -4.0, "CCSD(T) on a cluster": null, "HSE06-D3(BJ)": -3.0, "rev-vdW-DF2": -3.2, "RPBE": null, "ωB97M-V on a cluster": -6.3}}, {"celsius": 200, "log10_per_second": {"r²SCAN+rVV10": -0.5, "CCSD(T) on a cluster": null, "HSE06-D3(BJ)": 0.3, "rev-vdW-DF2": 0.2, "RPBE": null, "ωB97M-V on a cluster": -2.2}}, {"celsius": 300, "log10_per_second": {"r²SCAN+rVV10": 1.9, "CCSD(T) on a cluster": null, "HSE06-D3(BJ)": 2.5, "rev-vdW-DF2": 2.4, "RPBE": null, "ωB97M-V on a cluster": 0.4}}, {"celsius": 400, "log10_per_second": {"r²SCAN+rVV10": 3.5, "CCSD(T) on a cluster": null, "HSE06-D3(BJ)": 4.1, "rev-vdW-DF2": 4.0, "RPBE": null, "ωB97M-V on a cluster": 2.3}}]}, {"of": "Backwards from the path's end over the saddle. The molecule can desorb instead, so this doesn't rank gases by how readily they react.", "rates": [{"celsius": 100, "log10_per_second": {"r²SCAN+rVV10": 6.4, "CCSD(T) on a cluster": 3.5, "HSE06-D3(BJ)": 5.2, "rev-vdW-DF2": 6.6, "RPBE": null, "ωB97M-V on a cluster": 2.6}, "spread_in_decades": 4.0}, {"celsius": 200, "log10_per_second": {"r²SCAN+rVV10": 7.4, "CCSD(T) on a cluster": 5.2, "HSE06-D3(BJ)": 6.5, "rev-vdW-DF2": 7.6, "RPBE": null, "ωB97M-V on a cluster": 4.5}, "spread_in_decades": 3.1}, {"celsius": 300, "log10_per_second": {"r²SCAN+rVV10": 8.1, "CCSD(T) on a cluster": 6.3, "HSE06-D3(BJ)": 7.4, "rev-vdW-DF2": 8.3, "RPBE": null, "ωB97M-V on a cluster": 5.7}, "spread_in_decades": 2.6}, {"celsius": 400, "log10_per_second": {"r²SCAN+rVV10": 8.6, "CCSD(T) on a cluster": 7.0, "HSE06-D3(BJ)": 8.0, "rev-vdW-DF2": null, "RPBE": null, "ωB97M-V on a cluster": 6.5}}]}]}, "notes": ["A separate search over sites and conformers found no product of this equation alone that lies more than 0.05 eV below this path's.", "CCSD(T) on a cluster gave no energy for the arriving gas. Its T₁ diagnostic of 0.025 is too large for one reference to be trusted."], "states": {"about": "All of these are r²SCAN+rVV10's, unless a key names another method. An atom's number is its place in the cell, and a bonded neighbour is any atom within about 1.3 times the sum of the covalent radii, which at a saddle can be a mere contact. Energies count from the surface before the step, with any arriving gas far away. An imaginary wavenumber is from DFT's curvature along a direction that the optimiser's model gave, so its size is a lower limit. Stiff vibrations are the harmonic ones above 1300 cm⁻¹, of the atoms around the reacting bonds alone. Bader's charges are left out where their basins were doubtful, and on a slab with covalent bonds between like atoms, where their signs can mislead. Löwdin's are on another scale, and are too positive by the electrons that their orbitals miss, as their mean shows. A slab's gap and edges are those of the whole thin slab at its k-points, surface states and underside included, so they aren't the material's own. Those points omit Γ, so they can overstate even the slab's gap, and serve only to compare states. Where a molecule has no bound empty level, its LUMO is a state of its box. The dipole is the whole cell's, and is positive where its positive end is on top.", "in_order": [{"state": "the surface before the step", "is": "a minimum", "lengths_Å": {"Si55–H79": 1.49}, "stiff_vibrations_per_cm": [2155, 2161], "bonded_neighbours_Å": {"Si55": "H79 1.49, Si42 2.36, Si47 2.36, Si54 2.41", "H79": "Si55 1.49"}, "loewdin_charges_e": {"Si55": 0.15, "H79": -0.04, "mean of all atoms": 0.04}, "gap_eV": {"r²SCAN+rVV10": 1.69, "HSE06-D3(BJ)": 2.12}, "band_edges_from_the_vacuum_eV": {"r²SCAN+rVV10": {"highest_filled": -5.24, "lowest_empty": -3.56}, "HSE06-D3(BJ)": {"highest_filled": -5.49, "lowest_empty": -3.37}}, "dipole_e_Å": 0.04}, {"state": "the arriving gas", "is": "a molecule of MoO₂Cl₂", "lengths_Å": {"Mo81–Cl84": 2.25}, "bonded_neighbours_Å": {"Mo81": "O82 1.68, O83 1.68, Cl85 2.25, Cl84 2.25", "Cl84": "Mo81 2.25"}, "loewdin_charges_e": {"Mo81": 1.56, "Cl84": -0.27, "mean of all atoms": 0.04}, "homo_lumo_gap_eV": {"r²SCAN+rVV10": 4.18, "HSE06-D3(BJ)": 5.28}}, {"state": "the adsorbed complex", "is": "a minimum off the path, the lowest that was found with the gas whole, which may lie at another site", "energy_eV": -0.44, "lengths_Å": {"Mo81–Cl84": 2.25, "Mo81–H76": 2.65, "Mo81–H79": 2.9}, "stiff_vibrations_per_cm": [2157, 2171], "bonded_neighbours_Å": {"H76": "Si52 1.50", "H79": "Si55 1.49", "Mo81": "O83 1.67, O82 1.69, Cl84 2.25, Cl85 2.26", "Cl84": "Mo81 2.25"}, "loewdin_charges_e": {"H76": -0.11, "H79": -0.08, "Mo81": 1.54, "Cl84": -0.25, "mean of all atoms": 0.04}, "gap_eV": {"r²SCAN+rVV10": 0.8, "HSE06-D3(BJ)": 1.3}, "dipole_e_Å": 0.0}, {"state": "the path's start", "is": "a minimum", "energy_eV": -0.4, "lengths_Å": {"H79–Cl84": 3.25, "Mo81–Si55": 4.15, "Si55–H79": 1.49, "Mo81–Cl84": 2.25}}, {"state": "the saddle", "is": "a saddle", "energy_eV": 0.88, "lengths_Å": {"H79–Cl84": 1.5, "Mo81–Si55": 2.7, "Si55–H79": 1.91, "Mo81–Cl84": 2.64}, "angles_deg": {"Si55–H79–Cl84": 161, "Mo81–Cl84–H79": 52, "H79–Si55–Mo81": 50, "Cl84–Mo81–Si55": 78}, "imaginary_wavenumber_per_cm": 423, "stiff_vibrations_per_cm": [2172], "bonded_neighbours_Å": {"Si55": "Si47 2.35, Si42 2.36, Si54 2.41, Mo81 2.70", "H79": "Cl84 1.50, Mo81 2.08", "Mo81": "O83 1.68, O82 1.71, H79 2.08, Cl85 2.28, Cl84 2.64, Si55 2.70", "Cl84": "H79 1.50, Mo81 2.64"}, "loewdin_charges_e": {"Si55": -0.04, "H79": 0.13, "Mo81": 1.42, "Cl84": -0.23, "mean of all atoms": 0.04}, "gap_eV": {"r²SCAN+rVV10": 1.35, "HSE06-D3(BJ)": 1.91}, "dipole_e_Å": -0.27}, {"state": "the path's end", "is": "a minimum", "energy_eV": 0.43, "lengths_Å": {"H79–Cl84": 1.29, "Mo81–Si55": 2.56, "Si55–H79": 3.51, "Mo81–Cl84": 3.23}, "stiff_vibrations_per_cm": [2099, 2839], "bonded_neighbours_Å": {"Si55": "Si47 2.35, Si42 2.37, Si54 2.41, Mo81 2.56", "H79": "Cl84 1.29", "Mo81": "O83 1.68, O82 1.69, Cl85 2.27, Si55 2.56", "Cl84": "H79 1.29"}, "loewdin_charges_e": {"Si55": -0.15, "H79": 0.27, "Mo81": 1.4, "Cl84": -0.14, "mean of all atoms": 0.04}, "gap_eV": {"r²SCAN+rVV10": 1.2, "HSE06-D3(BJ)": 1.75}, "dipole_e_Å": -0.18}, {"state": "the surface after the step", "is": "a minimum", "lengths_Å": {"Mo81–Si55": 2.55}, "stiff_vibrations_per_cm": [2169], "bonded_neighbours_Å": {"Si55": "Si47 2.36, Si42 2.37, Si54 2.41, Mo81 2.55", "Mo81": "O83 1.68, O82 1.69, Cl85 2.26, Si55 2.55"}, "loewdin_charges_e": {"Si55": -0.16, "Mo81": 1.41, "mean of all atoms": 0.04}, "gap_eV": {"r²SCAN+rVV10": 1.07, "HSE06-D3(BJ)": 1.59}, "band_edges_from_the_vacuum_eV": {"r²SCAN+rVV10": {"highest_filled": -5.65, "lowest_empty": -4.58}, "HSE06-D3(BJ)": {"highest_filled": -5.89, "lowest_empty": -4.3}}, "dipole_e_Å": -0.23}, {"state": "the leaving gas", "is": "a molecule of HCl", "lengths_Å": {"H79–Cl84": 1.28}, "stiff_vibrations_per_cm": [2975], "bonded_neighbours_Å": {"H79": "Cl84 1.28", "Cl84": "H79 1.28"}, "loewdin_charges_e": {"H79": 0.28, "Cl84": -0.19, "mean of all atoms": 0.05}, "homo_lumo_gap_eV": {"r²SCAN+rVV10": 7.77, "HSE06-D3(BJ)": 8.29}}]}, "structures": {"about": "Positions in Å of the reacting groups and the atoms that hold them, with the vacuum along +z. The slab is periodic in its plane, so two bonded atoms may be printed a cell apart. The minima and saddles are r²SCAN+rVV10's.", "the path's start": "Si42 6.87 9.43 13.74; Si47 9.59 12.15 13.72; Si54 10.38 8.64 14.93; Si55 8.69 10.35 14.93; H79 8.37 10.71 16.34; Mo81 5.93 11.29 17.87; O82 5.52 10.94 16.28; O83 7.08 12.51 17.85; Cl84 6.76 9.46 18.87; Cl85 4.09 12.00 18.96", "the saddle": "Si42 6.86 9.42 13.73; Si47 9.62 12.17 13.70; Si54 10.43 8.60 14.91; Si55 8.73 10.32 14.86; H79 8.60 9.66 16.64; Mo81 7.50 11.39 17.00; O82 7.10 12.45 15.73; O83 8.60 12.19 17.98; Cl84 8.08 8.96 17.87; Cl85 5.47 11.03 17.98", "the path's end": "Si42 6.85 9.43 13.73; Si47 9.61 12.15 13.67; Si54 10.38 8.66 14.92; Si55 8.69 10.37 14.91; H79 9.37 8.34 17.70; Mo81 7.86 11.49 17.06; O82 7.76 13.05 16.41; O83 9.13 11.48 18.17; Cl84 8.13 8.42 18.01; Cl85 5.79 10.92 17.80"}, "run_times": ["search for the step's paths with the learned potential PET-MAD and D3(BJ) (85 atoms): 1,751 s on 16 vCPUs (Intel Xeon).", "first guesses at the step's saddles with the learned potential PET-MAD and D3(BJ) (85 atoms): 293 s on 16 vCPUs (AMD EPYC).", "searches for saddles and their ends with a learned potential, and not DFT, 3 runs (85 atoms): 33 to 122 s each on one shared H100.", "turning groups about their bonds, with no energies: 2 s on 4 vCPUs (AMD EPYC).", "relaxations with a learned potential, and not DFT, 2 runs (83 to 85 atoms): 25 to 48 s each on one shared H100.", "checks of the proposed structures with the learned potential PET-MAD and D3(BJ), 2 runs (85 atoms): 19 to 98 s each on 8 vCPUs (AMD EPYC).", "r²SCAN+rVV10 relaxation in our DFT code, with the learned potential PET-MAD choosing the steps, 9 runs (80 to 85 atoms): 29 to 99 s each on 16 vCPUs (AMD EPYC).", "r²SCAN+rVV10 single point in our DFT code, with a search for lower electronic states, 12 runs (80 to 85 atoms): 55 to 182 s each on 16 vCPUs (AMD EPYC).", "r²SCAN+rVV10 relaxation of a molecule in our DFT code, with the learned potential PET-MAD choosing the steps, 2 runs (2 to 5 atoms): 16 to 17 s each on 8 vCPUs (AMD EPYC, Intel Xeon).", "r²SCAN+rVV10 single point of a molecule in our DFT code, with a search for lower electronic states, 2 runs (2 to 5 atoms): 24 to 25 s each on 8 vCPUs (AMD EPYC, Intel Xeon).", "r²SCAN+rVV10 search for saddles and their ends in our DFT code, with the learned potential PET-MAD choosing the steps (85 atoms): 763 s on 16 vCPUs (AMD EPYC).", "search for the lowest product with the learned potential PET-MAD and D3(BJ) (85 atoms): 292 s on 16 vCPUs (AMD EPYC).", "rev-vdW-DF2 single point of a molecule in our DFT code, with a search for lower electronic states, 2 runs (2 to 5 atoms): 18 to 19 s each on 8 vCPUs (AMD EPYC).", "RPBE single point of a molecule in our DFT code, with a search for lower electronic states, 2 runs (2 to 5 atoms): 9 to 11 s each on 8 vCPUs (AMD EPYC, Intel Xeon).", "HSE06-D3(BJ) single point of a molecule in our DFT code, with a search for lower electronic states, 2 runs (2 to 5 atoms): 16 to 19 s each on 8 vCPUs (AMD EPYC, Intel Xeon).", "rev-vdW-DF2 single point in our DFT code, with a search for lower electronic states (80 atoms): 41 s on 16 vCPUs (AMD EPYC).", "RPBE single point in our DFT code, with a search for lower electronic states (80 atoms): 24 s on 16 vCPUs (AMD EPYC).", "HSE06-D3(BJ) single point in our DFT code, with a search for lower electronic states (80 atoms): 13 s on one H200.", "rev-vdW-DF2 single points on 4 structures in our DFT code, with a search for lower electronic states (85 atoms): 270 s on 16 vCPUs (AMD EPYC).", "RPBE single points on 4 structures in our DFT code, with a search for lower electronic states (85 atoms): 185 s on 16 vCPUs (AMD EPYC).", "HSE06-D3(BJ) single points on 4 structures in our DFT code, with a search for lower electronic states (85 atoms): 63 s on one H100.", "r²SCAN+rVV10 force constants by finite differences in our DFT code, 5 runs (80 to 85 atoms): 297 to 653 s each on 16 vCPUs (AMD EPYC, Intel Xeon).", "r²SCAN+rVV10 force constants by finite differences in our DFT code, 2 runs (2 to 5 atoms): 37 to 70 s each on 8 vCPUs (AMD EPYC, Intel Xeon).", "single points of a molecule or a capped cluster in HSE06-D3(BJ), ωB97M-V, r²SCAN+rVV10, in a triple-zeta basis, in our DFT code, 7 runs (2 to 19 atoms): 6 to 49 s each on 8 vCPUs (AMD EPYC).", "CCSD(T) of a molecule or a capped cluster in a triple-zeta basis, with MP2 in a quadruple-zeta one, in our DFT code, 2 runs (2 to 14 atoms): 6 to 60 s each on 8 vCPUs (AMD EPYC).", "CCSD(T) of a molecule or a capped cluster in a triple-zeta basis, with MP2 in a quadruple-zeta one, in our DFT code, 2 runs (5 to 17 atoms): 16 to 111 s each on 16 vCPUs (AMD EPYC).", "CCSD(T) of a molecule or a capped cluster in a triple-zeta basis, with MP2 in a quadruple-zeta one, in our DFT code, 3 runs (19 atoms): 77 to 101 s each on 32 vCPUs (AMD EPYC)."]}